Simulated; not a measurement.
{"formula": "Fr3AuS2", "space_group": "R-3c", "property": "refractive index and optical absorption", "method": {"name": "r²SCAN+rVV10 by independent particles, moved to HSE06's gap, without excitons, local fields, phonons or spin–orbit coupling", "program": "dft", "known_error": "In our tests on 54 crystals with direct gaps over 1.2 eV, it missed the refractive index measured below the gap by 3% on average, while Abbe numbers were about a quarter too high, and absorption near the edge was often only half the measured."}, "notes": ["If p, d or f levels of Au form a band edge, spin–orbit coupling mixes them, which can brighten a weak or forbidden transition, though not one that parity forbids.", "The onsets share the error of HSE06's gap. In our tests on 150 semiconductors to which it gave 1 to 4 eV, HSE06 missed the measured gap by 0.3 eV on average, and was up to about 1 eV too narrow in ionic ones.", "The remaining notes are on the crystal's structure and ground state.", "Nearly all the compounds of Fr from which the hull is built are copies of like elements' compounds, so a missing competing phase is likelier than usual.", "The gap in r²SCAN+rVV10 is typically 20 to 30% too narrow, by our tests."], "values": {"refractive_index_at_long_wavelengths": 2.01, "electronic_permittivity": 4.02, "refractive_index_at_589_nm": 2.1, "refractive_index_at_589_nm_by_polarisation": {"across c": 2.01, "along c": 2.27}, "birefringence_at_long_wavelengths": 0.211, "birefringence_at_589_nm": 0.258, "abbe_number": null, "onset_of_direct_absorption_at_1_per_μm_eV": 3.34, "onset_above_band_gap_eV": 0.69, "onset_of_direct_absorption_at_10_per_μm_eV": 3.82, "direct_absorption_at_589_nm_per_μm": 0, "efficiency_of_an_ideal_solar_cell_0.5_μm_thick_by_direct_absorption_percent": 2.3}, "structure": {"cell": {"a": 9.568, "c": 18.695}, "sites": [["Fr", "18e", 0.2817, 0, 0.25], ["Au", "6b", 0, 0, 0], ["S", "12c", 0, 0, 0.1239]], "relaxed_in": "r²SCAN+rVV10", "starting_structure": "a guess, made by putting other elements into another crystal's structure, with its cell estimated from like compounds, by learned potentials and a fit to DFT's volumes"}, "ground_state": {"method": "r²SCAN+rVV10", "program": "dft", "energy_above_hull_meV_per_atom": 0, "magnetic_order": "none"}, "notes_on_the_results": {"notes": ["Every transition is moved up by 0.62 eV, which makes the least direct gap 2.65 eV, as in HSE06. That is also its band gap.", "The transition across r²SCAN+rVV10's least direct gap, at Γ, is forbidden or nearly so: its Kane energy 2|p|²/m is under 0.01 eV. The first transition at that point whose mean Kane energy is 1 eV or more lies 1.15 eV higher.", "Direct absorption that is under 1 per μm, but can still matter in a thick piece, begins at the least direct gap of 2.65 eV.", "The polarisations' onsets lie close together: their spread, from where one reaches 1 per μm to where all do, is 0.02 eV.", "Up to 10 eV, the mean ε₂, smoothed by 0.1 eV, has peaks of 3.9 at 4.4 eV and 6.1 at 5.8 eV.", "The mean index rises by 0.0802 from 656 to 486 nm, for an Abbe number of 13.7, which doesn't count, since the crystal absorbs at or near those wavelengths.", "Sunlight (AM1.5G) offers 4.5 mA/cm² above the band gap of 2.65 eV, of which a film 500 nm thick on a mirror, with no reflection at its front, absorbs 1.1. With only the radiative loss of a perfect absorber with that gap, a film's efficiency would be 2.3%."]}, "run_times": {"this_property": ["HSE06 single point with band energies (12 atoms, 16 k-points, bands at 2 k-points): 27 s on 32 vCPUs (Intel Xeon).", "r²SCAN+rVV10 single point with independent-particle optics, 2 runs (12 atoms, 50 k-points): 63 s (1 k-point for the optics, 27 empty bands) and 9.9 min (82 empty bands, k·p interpolation between the k-points) on 4 vCPUs (Intel Xeon).", "Together these used 58 vCPU-minutes."]}}